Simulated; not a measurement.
{"formula": "LiAgCl2", "space_group": "P-4m2", "property": "effective masses", "method": {"name": "r²SCAN without spin–orbit coupling or phonons, as the bare bands' conductivity masses, averaged over each edge's carriers at 300 K", "program": "The DFT code and BoltzTraP2 26.3.1", "known_error": "We have no test on bands as narrow as its holes', whose masses depend strongly on the functional, and whose real carriers often hop as small polarons, while in our tests the electrons' masses of 12 semiconductors were 8% off HSE06's."}, "notes": ["A carrier's mass is the harmonic mean over directions.", "The distance to the next band is the least at one k-point, among the states within 0.1 eV of the edge.", "Spin–orbit coupling splits a degenerate valence top, and can make the holes' density-of-states mass lighter.", "The remaining notes are on the crystal's structure and ground state.", "r²SCAN puts Cu's and Ag's filled d levels too high, so such a compound's gap is typically 1 to 2 eV too narrow, and can close."], "structure": {"cell": {"a": 3.989, "c": 5.882}, "sites": [["Li", "1a", 0, 0, 0], ["Ag", "1c", 0.5, 0.5, 0.5], ["Cl", "2g", 0, 0.5, 0.2192]], "relaxed_in": "r²SCAN", "starting_structure": "a calculated one from the Alexandria database"}, "values": {"electron_mass_mₑ": 0.45, "electron_masses_by_direction_mₑ": {"in the ab plane": 0.45, "along c": 0.44}, "electron_density_of_states_mass_mₑ": 0.44, "effective_density_of_conduction_states_at_300_K_per_cm3": 7.3e+18, "conduction_bottom_at": "Γ", "distance_to_the_next_conduction_band_eV": 2.77, "hole_mass_mₑ": 3.5, "hole_masses_by_direction_mₑ": {"in the ab plane": 3.2, "along c": 4.2}, "hole_density_of_states_mass_mₑ": 5.3, "effective_density_of_valence_states_at_300_K_per_cm3": 3.1e+20, "valence_top_at": "Γ", "distance_to_the_next_valence_band_eV": 0.0}, "ground_state": {"method": "r²SCAN", "program": "dft", "energy_above_hull_meV_per_atom": 29, "magnetic_order": "none"}, "notes_on_the_results": {"notes": ["Two bands meet at the valence top, to within 5 meV."]}, "run_times": {"this_property": ["r²SCAN single point with band energies, 6 runs (4 atoms, 96 k-points): from 7 s (bands at 72 k-points) to 27 s (bands at 260 k-points) on 4 vCPUs (Intel Xeon), summing to 83 s.", "BoltzTraP2, band interpolation and Boltzmann transport (4 atoms, 4 bands, 431 irreducible k-points): 21 s on 4 vCPUs (Intel Xeon).", "Together these used 6.9 vCPU-minutes."]}}